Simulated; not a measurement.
{"formula": "CaMn4Ga8", "space_group": "I4/mmm", "property": "orbital make-up of the electronic states", "method": {"name": "r²SCAN, with Löwdin's projections of the states", "program": "our DFT code", "known_error": "In our tests on 61 crystals, our DFT code and VASP agreed within 0.05 eV on a centre and 1 point on a share nine times in ten, but another choice of orbitals often changes a share by 10 to 60% of itself, and typically moves a centre by 0.1 eV, or by 0.3 for an early metal's d and 0.7 for a metal's p."}, "notes": ["Our DFT code projects the states on free atoms' orbitals, made orthogonal by Löwdin's method, and our own script averages over energy, so counts and shares are approximate.", "A shell's centre is the mean energy of the middle 80% of its filled states, over all its element's atoms, and its marks are the means around their 10% and 90% points. Its count includes its share of the bonds, so a formally empty shell has one too.", "Energies are from the Fermi level, and states are counted down to −12 eV, or −17 for Ga 4s and Ga 4p. A shell may have gaps between its marks, so its centre is a mean and needn't be a level. Weight in a distant band can pull a mark far out, and the centre too.", "Densities of states are of both spins, and are converged to about 5%, except beside narrow peaks and in dips. Those at the Fermi level are averaged over about 0.1 eV, so beside a steep edge they take in its tail.", "The rest of the states lies in shells that aren't named, such as most elements' outer s, or in no orbital, as between the atoms. Most metals' empty p shells aren't projected on, so their neighbours' counts and shares take in part of that weight.", "The empty d shell of Ca is projected on for the shares, and not for the counts.", "The d shell of Ca is wide enough to take in part of the neighbours' states, so its weight at the Fermi level can be too high.", "The remaining notes are on the crystal's structure and ground state.", "r²SCAN can give a metal moments that are too large, or that the real one lacks, and can choose the wrong order."], "caution": "The crystal's structure or ground state is in some doubt; see the notes after the results.", "values": {"filled_shells": {"Mn 3d": {"electrons_per_atom": 5.7, "centre_eV": -2.74, "lower_mark_eV": -4.5, "upper_mark_eV": -0.8}, "Ga 4s": {"electrons_per_atom": 1.2, "centre_eV": -6.63, "lower_mark_eV": -10.1, "upper_mark_eV": -2.1}, "Ga 4p": {"electrons_per_atom": 2.3, "centre_eV": -3.77, "lower_mark_eV": -8.5, "upper_mark_eV": -0.8}}, "states_at_the_fermi_level_per_eV_per_atom": 0.42, "mean_states_per_eV_per_atom_in_ranges_from_the_fermi_level": {"−1.5 to 0 eV": 0.47, "−0.3 to 0 eV": 0.45, "0 to 0.3 eV": 0.39, "0 to 1.5 eV": 0.52}, "shares_at_the_fermi_level_percent": {"Mn 3d": 52, "Ga 4p": 30, "Ga 4s": 8, "Ca 3d": 5, "the rest": 6}, "states_at_the_fermi_level_per_eV_per_atom_of_its_element": {"Ca 3d": 0.26, "Mn 3d": 0.7, "Ga 4s": 0.051, "Ga 4p": 0.2}}, "structure": {"cell": {"a": 8.889, "c": 5.336}, "sites": [["Ca", "2a", 0, 0, 0], ["Mn", "8f", 0.25, 0.25, 0.25], ["Ga", "8i", 0.3382, 0, 0], ["Ga", "8j", 0.2641, 0.5, 0]], "relaxed_in": "r²SCAN", "starting_structure": "a calculated one from the Alexandria database"}, "ground_state": {"method": "r²SCAN", "program": "our DFT code", "energy_above_hull_meV_per_atom": 52, "magnetic_order": "antiferromagnetic"}, "notes_on_the_results": {"notes": ["Within 1.5 eV of the Fermi level the density of states, per eV and atom and averaged over about 0.1 eV, is highest (0.66) at the upper end of that range. Within 1.5 eV of the Fermi level it is lowest (0.38) at +0.30 eV.", "The remaining notes are on the crystal's structure and ground state.", "A non-collinear magnetic order, of which none was calculated, is likely to be lower.", "In its magnetic order, a distortion strains the crystal by up to 0.2% and shifts atoms by up to 0.05 Å, which is averaged out in the structure that is given."]}, "run_times": {"this_property": ["Our DFT code, r²SCAN single point with density of states, 2 runs (26 atoms, 6×6×6 k-mesh, 11×11×11 k-mesh for the density of states, spin-polarised): 19 min each on 16 vCPUs (AMD EPYC).", "Of these, the runs added for the analysis of the shells (methods run: r²SCAN) used 5.1 vCPU-hours.", "Of these, the runs added for the analysis of the Fermi level (methods run: r²SCAN) used 5.1 vCPU-hours.", "A calculation may also rest on runs that weren't added for it."]}}